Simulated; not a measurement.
{"formula": "CaFe2SiC", "space_group": "Cmcm", "property": "altermagnetism and spin splitting", "method": {"name": "r²SCAN", "program": "dft", "known_error": "Its classing of a given order agreed with a second analysis for all 137 antiferromagnets in our tests, so it is as sure as the calculated order and structure."}, "notes": ["These values belong to the calculated collinear order, which may well not be the real one, and another order would have others.", "The remaining notes are on the crystal's structure and ground state.", "r²SCAN puts the magnetic metals Cr, Fe and Co too low in energy beside many of their compounds, so one that has been made can seem unstable, most of all where that element is among its competing phases.", "r²SCAN can give a metal moments that are too large, or that the real one lacks, and can choose the wrong order."], "values": {"is_altermagnet": false, "largest_spin_moment_within_a_sphere_μB": 1.65, "best_other_order_less_best_altermagnet_meV_per_magnetic_atom": -63}, "structure": {"cell": {"a": 3.679, "b": 10.471, "c": 7.027}, "sites": [["Ca", "4c", 0, 0.4564, 0.25], ["Fe", "8f", 0, 0.1667, 0.0556], ["Si", "4c", 0, 0.7328, 0.25], ["C", "4a", 0, 0, 0]], "relaxed_in": "r²SCAN", "starting_structure": "a calculated one, made by putting other elements into a structure from the Materials Project or the Crystallography Open Database and relaxing it with the learned potential PET-OMat"}, "ground_state": {"method": "r²SCAN", "program": "dft", "energy_above_hull_meV_per_atom": 140, "magnetic_order": "antiferromagnetic"}, "notes_on_the_results": {"notes": ["In the calculated order, spins are parallel out to 2.73 Å, and opposed in all of the Fe–Fe pairs at 3.58 Å and in none at 3.68 Å. The real crystal's pattern can be another.", "It isn't an altermagnet, since a translation takes one spin's atoms to the other's, which makes the two spins' bands the same at every k-point. Of the orders that were searched, the best altermagnet lies 63 meV per Fe higher. That compares the best order of each sort on the structure and k-points of the search's rougher runs, and so leaves out what each gains by relaxing."]}}